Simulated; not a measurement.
{"formula": "Na3AgZr2Se6", "space_group": "C2/m", "property": "relaxed structure and formation energy", "method": {"name": "r²SCAN", "program": "dft", "known_error": "On compounds other than oxides and halides in our tests, it missed measured formation enthalpies by 0.06 eV per atom and volumes by 1.6% on average. Its competing phases and elements may have used any of our builds. Put on one zero, their energies agreed within 0.13 meV per atom in nine of ten, but about one magnetic run in fifty ended in another state."}, "notes": ["A learned potential took the relaxation's first steps, and DFT finished it. No distortion of lower symmetry was looked for, except any that an order of spins or orbitals brings, so the crystal may be unstable against one.", "The hull is built from a list of measured and predicted phases of these elements, in the same method. Most of those were relaxed by a learned potential and then loosely by DFT, which in a few left the potential's cell as it was.", "In our tests the cohesive energies of 22 transition metals missed by 0.4 eV per atom on average, and a compound carries its elements' errors in proportion.", "A label such as Na1 counts that element's sites, in the structure's order.", "The formation energy is relative to bcc Na, fcc Ag, ω-Zr (lower in r²SCAN than its usual form) and trigonal Se.", "Our list of phases has no other structure of this formula, so none was compared.", "r²SCAN puts Cu's and Ag's filled d levels too high, so such a compound's gap is typically 0.6 to 1.1 eV too narrow, and can close."], "values": {"formation_energy_eV_per_atom": -1.358, "energy_above_hull_meV_per_atom": 18, "cohesive_energy_eV_per_atom": 4.08, "band_gap_eV": 1.25, "gap_is_direct": true, "least_direct_gap_eV": 1.25, "density_g_per_cm3": 4.88, "volume_Å3_per_atom": 23.63, "magnetic_order": "none", "dimensions_of_bonding": 3, "is_polar": false, "nearest_neighbours_Å": {"Zr–Se": 2.7, "Na–Se": 2.88, "Ag–Se": 2.89}, "neighbours": {"Na1": "6 Se (2 at 2.88 and 4 at 3.04 Å) [NaSe₆ octahedron, angles 81 to 99°]", "Na2": "6 Se (2 at 2.93, 2 at 2.98 and 2 at 3.05 Å) [NaSe₆ octahedron, angles 80 to 101°]", "Ag": "6 Se (2 at 2.89 and 4 at 2.91 Å) [AgSe₆ octahedron, angles 86 to 94°]", "Zr": "6 Se (2 at 2.70, 2 at 2.71 and 2 at 2.72 Å) [ZrSe₆ octahedron, angles 84 to 94°]", "Se1": "2 Zr at 2.72 Å, 3 Na (1 at 2.88 and 2 at 2.98 Å) and 1 Ag at 2.89 Å", "Se2": "2 Zr at 2.70 and 2.71 Å, 1 Ag at 2.91 Å and 3 Na (1 at 2.93, 1 at 3.04 and 1 at 3.05 Å)"}, "shortest_distances_of_other_pairs_Å": {"Na–Na": 3.77, "Zr–Zr": 3.96, "Ag–Zr": 3.96}, "lowest_mixture_of_other_formulas": [{"formula": "Na2ZrSe3", "space_group": "C2/m", "share_of_atoms": 0.75, "formation_energy_eV_per_atom": -1.549, "structure_is_from": "the Materials Project"}, {"formula": "Ag2Se", "space_group": "P2_12_12_1", "share_of_atoms": 0.125, "formation_energy_eV_per_atom": -0.132, "structure_is_from": "the Materials Project"}, {"formula": "ZrSe2", "space_group": "P-3m1", "share_of_atoms": 0.125, "formation_energy_eV_per_atom": -1.577, "structure_is_from": "the Materials Project"}], "energy_above_that_mixture_meV_per_atom": 18}, "structure": {"cell": {"a": 6.901, "b": 11.968, "c": 7.247, "beta": 108.62}, "sites": [["Na", "2a", 0, 0, 0], ["Na", "4g", 0, 0.3424, 0], ["Ag", "2d", 0, 0.5, 0.5], ["Zr", "4h", 0, 0.1687, 0.5], ["Se", "4i", 0.2198, 0, 0.7228], ["Se", "8j", 0.2462, 0.178, 0.2745]], "relaxed_in": "r²SCAN", "before_relaxation": {"source": "a calculated one from the Alexandria database", "space_group": "C2/m", "cell": {"a": 6.942, "b": 12.033, "c": 7.323, "beta": 108.53}, "sites": [["Na", "2a", 0, 0, 0], ["Na", "4g", 0, 0.3422, 0], ["Ag", "2d", 0, 0.5, 0.5], ["Zr", "4h", 0, 0.1689, 0.5], ["Se", "4i", 0.2194, 0, 0.7218], ["Se", "8j", 0.2465, 0.1778, 0.2755]]}}, "notes_on_the_results": {"notes": ["Through its 6 Se, each Na shares edges with 6 Na, 2 Ag and 4 Zr, and corners with 2 Ag and 4 Zr. Through its 6 Se, Ag shares edges with 6 Na and 6 Zr, and corners with 6 Na. Through its 6 Se, Zr shares edges with 6 Na, 3 Ag and 3 Zr, and corners with 6 Na.", "No moments survive from a start with parallel spins.", "The band gap is direct, at the zone-boundary point k = (0, 1, 0). Here k is in the reciprocal axes of the conventional cell."]}, "run_times": {"relaxation_and_ground_state": ["The learned potential PET-MAD, first guess at the structure, which DFT may not use (12 atoms): 10 s on 4 vCPUs (AMD EPYC).", "r²SCAN single point (12 atoms, 32 k-points, spin-polarised): 17 s on 4 vCPUs (Intel Xeon).", "r²SCAN single point (12 atoms, 180 k-points): 12 s on 16 vCPUs (Intel Xeon).", "r²SCAN relaxation (12 atoms, 32 k-points, 4 steps): 14 s on 4 vCPUs (AMD EPYC).", "r²SCAN single point with band energies (12 atoms, 36 k-points, bands at 64 k-points): 10 s on 16 vCPUs (Intel Xeon).", "r²SCAN single point with band energies (12 atoms, 36 k-points, bands at 5 k-points): 9 s on 4 vCPUs (AMD EPYC).", "Together these used 9.2 vCPU-minutes."]}}